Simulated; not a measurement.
{"formula": "TlPbPSe4", "space_group": "Pna2_1", "property": "spontaneous polarisation and its reversal", "method": {"name": "r²SCAN+rVV10, by the Berry phase along a path from a relaxed non-polar structure, at 0 K", "program": "The DFT code, with our own scripts for that structure, the path, the branch and the barrier", "known_error": "In our tests on 22 ferroelectric phases, the polarisation at 0 K was typically 28% from the one measured at finite temperature and usually too high, by half or more in all five with barriers under 5 meV per atom. At worst it was 6.6 times the measured one in SrBi₂Ta₂O₉ and 3.5 times in Sn₂P₂S₆, or 1.9 and 2.3 times other published values, which we took up only after seeing those misses. No measurement tests the barrier or the field."}, "notes": ["The polarisation is the change from the reference, a non-polar structure halfway to the reversed crystal, on the one branch that the Berry phase follows over 6 points of a path from there to the crystal, which are interpolated and not relaxed. It is the charge that this route carries, and one that moves other atoms, or turns whole molecules, can give another size or the opposite sign.", "The reference was relaxed with its symmetry held, and is given with its own axes, origin and order of sites.", "The shifts of the crystal's sites run from the reference to the crystal, and are measured from the mean of the Se atoms.", "The reference is the top of the path. Another route could be easier.", "The ideal field comes from the path's steepest slope of the energy against the polarisation, with the whole crystal turning over at once. Real crystals switch at far lower fields, by moving the walls between domains, if they don't break down first.", "Where a cation has a lone pair, as Pb, Bi and Sn can, r²SCAN can greatly overstate the polar distortion, as it did in PbTiO₃ and Sn₂P₂S₆.", "The tests that give the known error had no compound of Tl.", "The values leave out spin–orbit coupling.", "The remaining notes are on the crystal's structure and ground state.", "With spin–orbit coupling a gap in r²SCAN+rVV10 is usually too narrow, so it needn't be nearer the real one than the gap without."], "caution": "The crystal's structure or ground state is in some doubt; see the notes after the results.", "structure": {"cell": {"a": 12.956, "b": 8.725, "c": 6.951}, "sites": [["Tl", "4a", 0.1143, 0.1289, 0], ["Pb", "4a", 0.1277, 0.6164, 0.033], ["P", "4a", 0.1515, 0.3728, 0.4852], ["Se", "4a", 0.0495, 0.1702, 0.4887], ["Se", "4a", 0.061, 0.5887, 0.4621], ["Se", "4a", 0.2491, 0.3768, 0.7457], ["Se", "4a", 0.2398, 0.858, 0.7416]], "relaxed_in": "r²SCAN+rVV10", "starting_structure": "a guess, made by putting other elements into another crystal's structure, and relaxing or resizing it with learned potentials"}, "values": {"spontaneous_polarisation_μC_per_cm2": 10.3, "switching_barrier_upper_bound_meV_per_atom": 3.3, "polar_well_depth_upper_bound_meV_per_atom": 3.3, "ideal_switching_field_upper_bound_MV_per_cm": 2.8, "its_components_along_the_axes_μC_per_cm2": {"c": 10.3}, "quanta_between_branches_μC_per_cm2": {"c": 14.2}, "shifts_along_the_polarisation_Å": {"Tl": 0.11, "Pb": 0.34, "P": 0.01, "Se1": 0.03, "Se2": -0.16, "Se3": 0.05, "Se4": 0.07}, "reference_band_gap_eV": 1.37, "reference_energy_above_the_crystal_meV_per_atom": 3.3, "reference_structure": {"space_group": "Pnma", "cell": {"a": 13.042, "b": 6.88, "c": 8.688}, "sites": [["Tl", "4c", 0.114, 0.25, 0.1268], ["Pb", "4c", 0.1268, 0.25, 0.6135], ["P", "4c", 0.3496, 0.25, 0.8736], ["Se", "4c", 0.4381, 0.25, 0.0912], ["Se", "4c", 0.4508, 0.25, 0.6697], ["Se", "8d", 0.246, 0.5037, 0.8662]]}}, "ground_state": {"method": "r²SCAN+rVV10", "program": "dft", "energy_above_hull_meV_per_atom": 0, "magnetic_order": "none"}, "notes_on_the_results": {"notes": ["The path has a gap at every point that was calculated.", "The remaining notes are on the crystal's structure and ground state.", "The ground state's band edges weren't searched for again with spin–orbit coupling, so its gap with that may be too wide.", "Spin–orbit coupling narrows the gap in r²SCAN+rVV10 little, if at all. In our tests on such compounds of Pb, Bi or Po, that gap was typically 20 to 30% narrower than HSE06's, which may itself be too wide."]}, "run_times": {"this_property": ["r²SCAN+rVV10 relaxation, 2 runs (28 atoms): 87 s (48 k-points, 2 steps) and 3.5 min (18 k-points, 8 steps) on 16 vCPUs (AMD EPYC).", "r²SCAN+rVV10 single point with band energies, 4 runs (28 atoms, 18 k-points): from 32 s (bands at 10 k-points) to 65 s (bands at 44 k-points) on 16 vCPUs, summing to 3.0 min.", "r²SCAN+rVV10 single point with Berry-phase polarisation, 6 runs (28 atoms, 24 k-points): 2.6 to 3.7 min each on 16 vCPUs (AMD EPYC), summing to 20 min.", "Together these used 7.3 vCPU-hours."]}}